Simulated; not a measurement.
{"property": "adsorption energy beyond DFT", "adsorbate": "SiMe3(OMe)", "adsorbate_name": "methoxytrimethylsilane", "adsorbate_formula": "C4H12OSi", "surface": "bare monoclinic ZrO₂(-111)", "series": ["Adsorption of trimethylsilyl compounds, Me3SiX, on bare monoclinic ZrO₂(-111), changing the group X", "Adsorption of SiMe3(OMe) on bare oxides, changing the oxide"], "definition": "The energy of the slab with one adsorbate, less those of the relaxed clean slab and the free adsorbate, so that a negative one means binding. It has no zero-point, thermal or spin–orbit term.", "slab": "The slab was cut from the bulk crystal, with 3 trilayers, of which the lowest is held. Its back is bare and relaxed. Its cell has 72 O and 36 Zr, and one adsorbate on one side, which is 0.75 per nm².", "structures": "A value beyond DFT is from single points on r²SCAN+rVV10's lattice and structures, and not at its own minimum. The structure with the adsorbate is the lowest found in which it stays whole, from poses that learned potentials proposed. Its O is bonded to 1 Zr of the surface.", "methods": {"RPA": "Exact exchange and the RPA's correlation on PBEsol's orbitals, with PAW, cutoffs of 570 eV for the orbitals and 200 eV for the response, and the DFT code's own corrections for that cutoff and for the mesh. It takes the whole slab, without spin, in a cell 24 Å high, with the Γ point, and the free adsorbate in a box. rSE adds renormalised single excitations.", "the functionals": "Plane-wave PAW DFT, with a dipole correction and Gaussian smearing of 0.01 eV, extrapolated to none. r²SCAN+rVV10 relaxed the slabs at a cutoff of 570 eV with the Γ point. rev-vdW-DF2, RPBE-D3, HSE06-D3 and ωB97M-V are self-consistent single points on those structures, at 510 eV (570 for ωB97M-V). D3 is the dftd3 library's, with zero damping for RPBE and Becke–Johnson damping for HSE06. The free adsorbate is in a box, at Γ, relaxed from a conformer that the learned potential OrbMol chose. The DFT code's cutoffs are the middle of a smooth edge, and its single points have its search for lower electronic states. The slab's runs have no spin, and that with the adsorbate was tested for a magnetic state."}, "known_errors": {"beyond DFT": "This sort of face and adsorbate is unchecked against measurements. Against 13 measured energies of small molecules on bare TiO₂, RPA+rSE erred by 0.23 eV (29%) on average, nearly all by binding too strongly, which missed our marks; RPA erred by 0.06 eV (8%) on average, which met our marks; r²SCAN+rVV10 erred by 0.14 eV (18%) in the same cases. rSE can overshoot in bonds to a metal with an empty d shell. In 76 adsorptions on covalent faces, mostly weak ones (with a median of 0.4 eV), correcting a cluster to CCSD(T) moved RPA+rSE by 0.03 eV (6%) on average, and the RPA alone lay 0.09 eV (17%) from the result. In tests of convergence alone, a finer mesh or a higher response cutoff moved the RPA by 0.01 eV (1%) on average.", "the functionals": "Against 25 measured energies of small molecules on bare MgO, TiO₂ and ZnO, r²SCAN+rVV10 passed our check. It missed them by 0.12 eV on average (20% of their mean), always binding too strongly, and changes between like cases by 0.08 eV (23%). The other methods' errors in the energies were 9% in rev-vdW-DF2, 17% in RPBE-D3, 24% in HSE06-D3 and 19% in ωB97M-V. None of those adsorbates had Si, so this case counts as unchecked. In 76 adsorptions of molecules on silicon and, less often, its oxide and nitride, mostly weak ones, the mean differences from our values corrected to CCSD(T) were 8% (0.05 eV) for r²SCAN+rVV10, 10% for rev-vdW-DF2, 12% for ωB97M-V, 15% for RPBE-D3 and 17% for HSE06-D3. In 70 random cases, two searches that were at least as thorough as this one differed by over 0.05 eV in five (by up to 1.2 eV, or about 50%), and in a sixth only one of them found a minimum with the molecule whole. So a lower structure is missed in a few per cent or more. In 25 cases, 1.3 to 2 times the area moved the energy by 0.02 eV on average (1%), and 0.19 at most. In 27 cases on nine crystalline faces, a slab half as thick again moved it by 0.01 eV on average (1%) and 0.08 at most, but on rutile TiO₂(110) the thickness moved it by up to 0.3 eV (12%)."}, "notes": ["In r²SCAN+rVV10 the search also met a lower product of a reaction, so the whole adsorbate is at best metastable."], "adsorption_energy_eV": {"RPA+rSE": -1.33, "RPA": -1.09, "r²SCAN+rVV10": -1.29, "rev-vdW-DF2": -1.09, "RPBE-D3": -1.06, "HSE06-D3": -1.42, "ωB97M-V": -1.41}, "agreement": "All the methods agree on the sign.", "parts_of_RPA+rSE_eV": {"without_correlation": 0.23, "RPA_correlation": -1.32, "single_excitations": -0.24}, "structure": {"about": "In Å, from the slab's nearest atom, with z along the outward normal.", "cell_ang": [[11.97, 0.0, 0.0], [-4.981, 11.115, 0.0], [0.0, 0.0, 30.0]], "adsorbate": ["Si 1.39 0.02 3.53", "C 0.87 -1.16 4.88", "H 1.74 -1.37 5.52", "H 0.54 -2.12 4.46", "H 0.08 -0.78 5.52", "C 2.89 -0.67 2.68", "H 3.27 0.05 1.96", "H 3.70 -0.84 3.40", "H 2.66 -1.64 2.23", "C 1.69 1.73 4.16", "H 2.52 1.73 4.88", "H 0.82 2.15 4.67", "H 1.96 2.39 3.33", "C -1.16 0.44 2.90", "O 0.15 0.08 2.38", "H -1.33 -0.08 3.84", "H -1.92 0.11 2.20", "H -1.21 1.52 3.04"], "nearest_atoms_of_the_slab": ["Zr 0.00 0.00 0.00", "O 2.14 3.06 1.05", "O -1.23 -1.61 0.58", "O 2.01 0.59 -0.16", "O 1.24 -1.76 0.10", "O -4.15 -0.63 1.05", "Zr 3.18 -1.22 -0.37", "O -0.62 2.16 0.52", "O 5.09 -1.65 0.48", "O -2.02 0.47 -0.84", "O 5.11 2.16 0.62", "O 1.48 -4.31 1.06", "Zr 3.24 2.26 -0.40", "Zr -3.07 -1.47 -0.40", "O 4.39 0.35 -1.08", "Zr 6.29 0.26 0.15", "Zr -2.47 2.50 -0.38", "O 3.60 -3.24 -0.89", "O -4.40 1.96 0.16", "Zr 0.61 3.97 0.14", "Zr -0.06 -3.46 0.14"]}, "run_times": ["the RPA on PBEsol's orbitals, in the DFT code (126 atoms): 74 s on one H100.", "the RPA on PBEsol's orbitals, in the DFT code (108 atoms): 74 s on one H200.", "the RPA on PBEsol's orbitals, for the free adsorbate, in the DFT code (18 atoms): 50 s on one H100."]}